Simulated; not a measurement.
{"formula": "Sc2CoAl4Ge2", "space_group": "I4/mmm", "property": "electron–phonon coupling and superconductivity", "method": {"name": "Harmonic phonons and their coupling to the electrons by linear response in r²SCAN, without spin–orbit coupling, and then the isotropic Eliashberg equations, with an assumed μ* of 0.13, the conventional value (arXiv:cond-mat/9604124), which we take at the phonons' root mean square energy", "program": "dft", "known_error": "In our tests on 39 superconductors it gave 0.3 to 5.5 times the measured transition temperature, and typically 1.3 times, on 20 its λ was typically 1.5 times the value inferred from experiment, and a few metals that hardly superconduct, or don't, got transitions of up to 12 K."}, "notes": ["The mesh of phonons stands for a supercell 12 Å wide. The electrons' smearing of 0.4 eV, with which the phonons were calculated, can hide a weak charge-density wave. For the sums over the Fermi surface, the phonons and their coupling were interpolated onto a much denser mesh.", "A transition temperature of zero means that none was found down to 0.1 K."], "caution": "Some of these results are doubtful; see the notes after them.", "structure": {"cell": {"a": 4.014, "c": 18.774}, "sites": [["Sc", "4e", 0, 0, 0.1841], ["Co", "2a", 0, 0, 0], ["Al", "8g", 0, 0.5, 0.0683], ["Ge", "4e", 0, 0, 0.3306]], "relaxed_in": "r²SCAN", "starting_structure": "a calculated one, made by putting other elements into a structure from the Materials Project or the Crystallography Open Database and relaxing it with the learned potential PET-OMat"}, "values": {"electron_phonon_coupling_lambda": 0.18, "lambda_by_the_element_that_moves": {"Sc": 0.06, "Co": 0.01, "Al": 0.04, "Ge": 0.06}, "three_lowest_branches_share_of_lambda_percent": 17, "most_strongly_coupled_share_of_the_zone_that_gives_half_of_lambda_percent": 39, "superconducting_temperature_K": 0.0, "superconducting_temperature_at_other_mu_star_K": {"0.10": 0, "0.16": 0}, "superconducting_temperature_anisotropic_K": 0.0, "sommerfeld_coefficient_with_phonon_enhancement_mJ_per_K2_per_mol_of_formula_units": 5.5, "states_of_both_spins_at_fermi_level_per_eV_per_atom": 0.22, "plasma_energy_eV": 3.0, "root_mean_square_fermi_speed_1e6_m_per_s": 0.52, "coupling_weighted_logarithmic_mean_phonon_energy_meV": 23, "coupling_weighted_root_mean_square_phonon_energy_meV": 25, "lambda_times_mean_square_phonon_energy_meV2": 110, "phonon_energy_below_which_half_of_lambda_lies_meV": 24, "highest_phonon_energy_meV": 52}, "ground_state": {"method": "r²SCAN", "program": "dft", "energy_above_hull_meV_per_atom": 0, "magnetic_order": "none"}, "notes_on_the_results": {"notes": ["With an eighth of the points on the mesh for the Fermi surface, λ comes out 1% lower. The full mesh's density of states is within 3% of the converged one. The phonons' own mesh wasn't refined. The phonons were calculated directly at none of the wavevectors that would double the primitive cell, so an instability there could be missed."]}, "run_times": {"this_property": ["r²SCAN single point, 2 runs (9 atoms): 5 s (64 k-points) and 16 s (576 k-points) on 4 vCPUs (Intel Xeon).", "r²SCAN relaxation (9 atoms, 243 k-points, 4 steps): 15 s on 4 vCPUs (Intel Xeon).", "r²SCAN DFPT electron–phonon coupling with its ground state, Boltzmann resistivity and Eliashberg equations (9 atoms, 243 k-points, 9-point q-mesh, 4,608-point fine k- and q-mesh): 13 min on 60 vCPUs (AMD EPYC).", "Together these used 14 vCPU-hours."]}}